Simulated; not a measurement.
{"formula": "FeB4", "space_group": "Pnnm", "property": "thermal expansion", "method": {"name": "the quasi-harmonic approximation to first order (Grüneisen's relation), by finite displacements in r²SCAN", "program": "The DFT code for the forces and stresses, with our own scripts for the phonons and their sums", "known_error": "In our test of r²SCAN on 24 metals, mostly elements, the mean coefficient near 300 K was typically 10% from the measured one, and nine in ten were within 27%, while along an axis r²SCAN and PBEsol differed by up to 7 × 10⁻⁶/K in seven metals, and by 17 in a layered one."}, "notes": ["The phonons are frozen waves at 4 special wavevectors, in supercells of up to 20 atoms, with the crystal pulled and pushed by up to 0.8%.", "The modes and the stiffness are kept as at 0 K, so above 300 K a real crystal's coefficient usually rises further than these do.", "The full quasi-harmonic approximation, which lets the crystal soften as it swells and here, as a simplification, takes each frequency as a straight line in the strain, is no surer than the first order.", "In our test, a finer set of wavevectors typically moved the Grüneisen parameter of a group of modes by under 0.1, but by up to 0.4, and its mean frequency by up to 6%.", "The listed modes are at the volume of 0 K, and their Grüneisen parameters are for pressure from all sides. A single mode's is less sure than a group's, above all at a low frequency.", "In a metal the axes are much less sure than their mean.", "Left out are defects, melting and other changes of phase, and any anharmonicity beyond the modes' shift with strain.", "The spins are held in their order of 0 K at every temperature, so the change of volume as that order is lost, as in Invar, is left out too, as is their heat capacity.", "Heat's excitation of an ion's low-lying d or f levels isn't calculated, so where such levels are unequally filled the axes can be far off.", "In our test of r²SCAN on magnetic metals, the mean coefficient was 1% too high for Fe, 18% too high for Co, 19% too low for Ni (against values from memory), and 2.4 times the measured one for Cr, which is near its Néel point.", "A mean coefficient is over the directions, and at one temperature unless a range is named. The bulk moduli are Reuss's bound. Those at 0 and 300 K are the static lattice's at those temperatures' volumes, so they have only the softening that comes from swelling. The modes are grouped by frequency, and their Grüneisen parameters are weighted by heat capacity. Those, the thermal pressures and any compliances are at the volume of 0 K with zero-point motion, and the mean coefficient is the thermal pressure over three times the modulus there.", "Wavevectors q are in the reciprocal axes of the conventional cell.", "The remaining notes are on the crystal's structure and ground state.", "The measured crystal that matches it was made under high pressure, and may be only metastable at normal pressure.", "r²SCAN puts the magnetic metals Cr, Fe and Co too low in energy beside many of their compounds, so one that has been made can seem unstable, most of all where that element is among its competing phases."], "caution": "Some of these results are doubtful; see the notes after them.", "values": {"mean_linear_expansion_at_300_K_1e-6_per_K": 6.1, "expansion_by_axis_at_300_K_1e-6_per_K": {"a": 12.7, "b": 3.5, "c": 2.2}, "thermal_pressure_by_axis_at_300_K_MPa_per_K": {"a": 6.1, "b": 4.8, "c": 3.4}, "compliances_at_0_K_per_TPa": {"S11": 2.74, "S22": 1.35, "S33": 2.47, "S12": -0.3, "S13": -0.78, "S23": -0.3}, "mean_linear_expansion_by_temperature_1e-6_per_K": {"100 K": 1.2, "200 K": 4.0, "300 K": 6.1, "400 K": 7.5, "500 K": 8.3, "700 K": 9.1, "1000 K": 9.6, "1300 K": null}, "mean_linear_expansion_from_300_to_1000_K_1e-6_per_K": 8.7, "fully_quasi_harmonic_expansion_at_300_K_1e-6_per_K": 6.3, "mean_gruneisen_parameter_at_300_K": 1.41, "mean_frequency_by_third_of_the_modes_cm-1": {"lowest": 304, "middle": 552, "highest": 770}, "gruneisen_parameter_by_third_of_the_modes": {"lowest": 1.5, "middle": 1.4, "highest": 1.4}, "part_of_mean_expansion_by_third_of_the_modes_1e-6_per_K": {"lowest": 3.0, "middle": 1.9, "highest": 1.3}, "thermal_pressure_at_300_K_MPa_per_K": 4.9, "zero_point_swelling_percent_of_volume": 1.14, "volume_at_300_K_Å3_per_atom": 7.2, "density_at_300_K_g_per_cm3": 4.57, "static_bulk_modulus_GPa": 273, "bulk_modulus_at_0_K_GPa": 263, "bulk_modulus_at_300_K_GPa": 261, "heat_capacity_at_constant_pressure_at_300_K_J_per_K_mol_atoms": 15.1, "specific_heat_at_300_K_J_per_g_K": 0.761, "electrons_part_of_heat_capacity_J_per_K_mol_atoms": 0.2, "calculated_wavevectors": [{"at": "q = (0, 1/2, 0)", "percent_of_zone": 25.0, "modes_as_cm-1_and_gruneisen_parameter": [[188, 1.29], [188, 1.29], [188, 1.56], [188, 1.56], [266, 3.3], [266, 3.3], [312, 0.95], [312, 0.95], [393, 1.54], [393, 1.54], [432, 0.85], [432, 0.85], [520, 1.13], [520, 1.13], [529, 1.45], [529, 1.45], [609, 1.36], [609, 1.36], [625, 1.13], [625, 1.13], [662, 1.78], [662, 1.78], [687, 1.6], [687, 1.6], [697, 1.46], [697, 1.46], [888, 1.15], [888, 1.15], [908, 1.11], [908, 1.11]]}, {"at": "q = (1/2, 1/2, 0)", "percent_of_zone": 25.0, "modes_as_cm-1_and_gruneisen_parameter": [[198, 1.58], [198, 1.58], [204, 2.7], [204, 2.7], [296, 0.67], [296, 0.67], [386, 1.22], [386, 1.22], [404, 0.85], [404, 0.85], [417, 1.2], [417, 1.2], [443, 1.81], [443, 1.81], [537, 1.49], [537, 1.49], [594, 1.16], [594, 1.16], [636, 1.41], [636, 1.41], [647, 1.82], [647, 1.82], [670, 1.49], [670, 1.49], [697, 1.63], [697, 1.63], [886, 1.32], [886, 1.32], [908, 1.06], [908, 1.06]]}, {"at": "q = (0, 1/2, 1/2)", "percent_of_zone": 25.0, "modes_as_cm-1_and_gruneisen_parameter": [[242, 2.41], [242, 2.41], [257, 2.14], [257, 2.14], [292, 0.48], [292, 0.48], [381, 0.74], [381, 0.74], [422, 1.44], [422, 1.44], [463, 1.1], [463, 1.1], [560, 1.21], [560, 1.21], [603, 1.01], [603, 1.01], [610, 1.7], [610, 1.7], [627, 1.36], [627, 1.36], [659, 1.63], [659, 1.63], [705, 1.41], [705, 1.41], [712, 1.44], [712, 1.44], [888, 1.1], [888, 1.1], [913, 1.09], [913, 1.09]]}, {"at": "q = (1/2, 1/2, 1/2)", "percent_of_zone": 25.0, "modes_as_cm-1_and_gruneisen_parameter": [[238, 1.59], [238, 1.59], [295, 1.5], [295, 1.5], [296, 0.72], [296, 0.72], [408, 0.89], [408, 0.89], [412, 1.47], [412, 1.47], [469, 1.32], [469, 1.32], [546, 1.57], [546, 1.57], [576, 1.85], [576, 1.85], [610, 1.46], [610, 1.46], [631, 1.3], [631, 1.3], [654, 1.57], [654, 1.57], [707, 1.4], [707, 1.4], [746, 1.24], [746, 1.24], [884, 1.2], [884, 1.2], [889, 1.02], [889, 1.02]]}]}, "measured": ["The measured bulk modulus is 252 GPa, at room temperature, by x-ray diffraction under pressure, on a single crystal (Gou et al., arXiv:1304.5106, 2013).", "Measured: bulk modulus 252 GPa (orthorhombic Pnnm, 300 K, single crystal X-ray diffraction in diamond anvil cell).", "Measured: volume 7.28 Å³/atom (diffraction)."], "structure": {"cell": {"a": 4.516, "b": 5.251, "c": 2.997}, "sites": [["Fe", "2a", 0, 0, 0], ["B", "4g", 0.1618, 0.3731, 0], ["B", "4g", 0.2478, 0.6874, 0]], "relaxed_in": "r²SCAN", "starting_structure": "a measured one from the Crystallography Open Database"}, "ground_state": {"method": "r²SCAN", "program": "dft", "energy_above_hull_meV_per_atom": 14, "magnetic_order": "ferromagnetic", "kind_of_order_is_decided_in_this_method": false}, "notes_on_the_results": {"notes": ["The wavevectors were chosen by the learned potential PET-OMat, which gives 7.4 × 10⁻⁶/K for the mean coefficient at 300 K, on a structure that the potential relaxed and DFT didn't. In our tests such a set typically missed a denser one's mean coefficient by 1%, and one time in ten by 4%, and an axis by three times as much.", "By 1300 K its length along an axis has changed by over 1.7%, beyond which this first-order theory isn't trusted. At face value, and if the crystal stays solid, its mean coefficient is 9.9 × 10⁻⁶/K at 1300 K, which isn't counted as a result.", "No mode at these wavevectors has a negative Grüneisen parameter.", "In DFT the crystal has no imaginary mode at the wavevectors that were calculated for these numbers, near the volume that zero-point motion gives it. The electrons are smeared by 0.25 eV, which can hide an instability that comes from states near the Fermi level. The crystal is stable throughout the zone in the learned potential PET-OMat, on a structure that the potential relaxed and DFT didn't.", "A separate calculation of its harmonic spectrum, by frozen waves, found no imaginary mode at its own wavevectors.", "The remaining notes are on the crystal's structure and ground state.", "The magnetic order is undecided, since the lowest states are too close to rank with confidence. DFT often gives a metal weak moments that the real one lacks, so this one's may not be real."]}, "run_times": {"this_property": ["The learned potential PET-OMat, relaxation, and quasi-harmonic phonons in supercells (10-atom unit cell): 2.2 min on 4 vCPUs (AMD EPYC).", "r²SCAN single point, 144 runs (spin-polarised): from 8 s (10 atoms, 840 k-points) to 62 s (20 atoms, 192 k-points) on 16 vCPUs, summing to 68 min.", "Together these used 18 vCPU-hours."]}}